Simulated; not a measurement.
{"formula": "NaThCoH6", "space_group": "F-43m", "property": "band gap", "method": {"name": "HSE06, without phonons or spin–orbit coupling, but for the values that name the coupling", "program": "dft", "known_error": "In our tests on 44 magnetic insulators of 3d metals, HSE06 missed the measured gap, mostly an edge of absorption, by 0.7 eV on average, and was usually too wide."}, "notes": ["Whether the gap is direct is judged in the zone of the magnetic cell, which is 4 times as large as the crystal's primitive cell and folds its bands.", "HSE06 can open a false gap in a magnetic chalcogenide, pnictide or intermetallic compound of V, Cr, Fe, Co or Ni that is really a metal, or make a real gap far too wide: in one of our tests three times the measured one.", "That is with the moments along c, and is only an estimate, since a magnet's band edges may be other states in the two methods.", "The remaining notes are on the crystal's structure and ground state.", "r²SCAN can choose the wrong magnetic order, or give one to a crystal that really has none."], "caution": "The crystal's structure or ground state is in some doubt; see the notes after the results.", "values": {"band_gap_eV": 1.95, "gap_type": "indirect", "least_direct_gap_eV": 2.15, "band_gap_with_spin_orbit_eV": 1.98}, "structure": {"cell": {"a": 6.976}, "sites": [["Na", "4a", 0, 0, 0], ["Th", "4b", 0.5, 0.5, 0.5], ["Co", "4c", 0.25, 0.25, 0.25], ["H", "24g", 0.0094, 0.25, 0.25]], "relaxed_in": "r²SCAN", "starting_structure": "a calculated one, made by putting other elements into a structure from the Materials Project or the Crystallography Open Database and relaxing it with the learned potential PET-OMat"}, "ground_state": {"method": "r²SCAN", "program": "dft", "energy_above_hull_meV_per_atom": 0, "band_gap_eV": 0.9, "band_gap_with_spin_orbit_eV": 0.93, "magnetic_order": "antiferromagnetic"}, "notes_on_the_results": {"notes": ["The gap with spin–orbit coupling is HSE06's, plus the 0.03 eV that the coupling adds to the gap in r²SCAN on this structure.", "The remaining notes are on the crystal's structure and ground state.", "In rougher runs, whose k-points may differ, another magnetic order lies only 1.7 meV per Co above the one that is given, and has a gap in r²SCAN that is about 0.3 eV narrower.", "In its magnetic order, a distortion shifts atoms by up to 0.02 Å, which is averaged out in the structure that is given."]}, "run_times": {"this_property": ["HSE06 single point with band energies (36 atoms, 3×3×3 k-mesh, bands at 5 k-points, spin-polarised): 86 s on 16 vCPUs (Intel Xeon)."]}}